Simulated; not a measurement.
{"material": "perovskite SrTiO₃ with 4 Ba for Sr in 8 formula units, with its cations in a quasi-random order, as a (110) film at +2% biaxial strain", "wanted": "its permittivity, soft modes and gap, as a capacitor's dielectric", "series": ["perovskite SrTiO₃ with 4 Ba for Sr in 8 formula units, with its cations in a quasi-random order, as a (hkl) film at +2% biaxial strain: the film's plane changes", "perovskite SrTiO₃ with 4 Ba for Sr in 8 formula units, with its cations in a quasi-random order, as a (110) film under biaxial strain: the strain changes", "perovskite SrTiO₃ with n times 1 Ba for Sr, with its cations in a quasi-random order, as a (110) film at +2% biaxial strain: the share changes", "perovskite SrTiO₃ with 4 M for Sr in 8 formula units, with its cations in a quasi-random order, as a (110) film at +2% biaxial strain: M changes"], "method": "Plane-wave PAW DFT in VASP 6.6.1 (a patched build, r10), at 0 K and without spin, in a neutral periodic cell, Sr₄Ba₄Ti₈O₂₄. It has a cutoff of 600 eV, mostly the GW potentials, a correction for Pulay stress, and 8 k-points, moved a quarter of a step off Γ. Its cations' order is the one in that cell whose pair correlations are nearest to a random alloy's. The learned potential PET-MAD searched for distortions from 33 shaken starts, and PBEsol relaxed its lowest 3 minima and went on from the lowest. As the cell repeats, its added Ba atoms form an endless network of sites under 4 Å apart. Each functional relaxed the atoms and the lattice itself, and went on downhill wherever a vibration at Γ was unstable, alone or with a strain, whose stiffness was taken from the learned potential. So only distortions with this cell's period were tried. The film is a bulk cell with no surfaces, which can stretch and shear out of its plane. Its strain is counted from the stress-free cell's lattice in the same functional, made cubic at its own volume, and is positive in tension. Force constants are by central differences: along all 117 directions in PBEsol, and along the soft and polar ones (14 in r²SCAN+rVV10 and 15 in the LDA) in the others, with PBEsol's between the rest. Optical permittivities and Born charges are by perturbation theory, which VASP doesn't have for meta-GGAs. So each permittivity that is labelled r²SCAN+rVV10 has that functional's structure and forces, but PBEsol's optical part and Born charges on that structure. For fields of 1 MV/cm, the atoms are relaxed at fixed strain under the field's forces on their zero-field Born charges, with the symmetry that the field leaves. Gaps are on a finer mesh through Γ. A hybrid's is for the r²SCAN+rVV10 structure, as PBEsol's gap there plus the hybrid's change from it on a coarse mesh. The dielectric-dependent hybrid is PBE0 with its share of exact exchange set to 1 over PBEsol's mean optical permittivity there.", "definitions": "Permittivities are relative and at fixed strain, for one domain with classical ions at 0 K, and have no part from moving walls, hopping defects or carriers. a, b and c are the conventional axes of the ideal perovskite structure, as this cell deforms them. Where it shears them, values along a, b and c are along the three perpendicular directions that lie nearest to them. A mean is a third of the trace. A numerical range is for every force constant being 0.1 eV/Å² stiffer or softer, and a permittivity is given as over a value where a direction that carries a dipole is too flat to resolve. The permittivity between two fields is the change in electric displacement over the change in field, each applied to the relaxed cell. An axis's soft mode is the lowest transverse vibration that gives at least a tenth of the ions' permittivity along it, or else the one that gives most. Where several give about a tenth, a slight change in the forces can change which that is. Even with no strain, a film's plane can split equal vibrations, and so their share. A negative frequency is an imaginary one. A polar distortion is one that allows a polarisation which the ions on their ideal sites wouldn't, and may be only a dopant's off-centring. Shifts are from the nearest ideal sites, less the anions' mean shift. Their polarisation has no part from the electrons, and includes that of the atoms that move around a dopant or vacancy, which isn't ferroelectricity. Space groups hold within 0.012 Å, and coordinations are Hoppe's effective ones. A cell's framework is the bonds of the cations on Ti's sites, up to 1.3 times each one's mean length. The cell counts as its phase while it keeps most of the ideal framework's bonds, gains few others, and keeps roughly its shape, so it may be tilted, distorted, or rebuilt around a dopant.", "known_errors": ["Against measurements, where the first method is judged by marks that were set beforehand. In these checks alone, a cell with any polar distortion counts as having a 1/ε of 0, since none of the measured crystals is ferroelectric.", "1/ε of titanates and KTaO₃ at room temperature, in r²SCAN+rVV10, PBEsol and the LDA: 5 values are off by a mean 46%, 61% and 32%, or with signs −43%, −61% and −12% (mark 20%). That misses. Scored again afterwards, with each polar cell's own permittivity: 5 values are off by a mean 36%, 42% and 32%, or with signs −33%, −41% and −12%.", "1/ε of rutile, titanates and BaZrO₃ under 50 K, in r²SCAN+rVV10, PBEsol and the LDA: 6 values are off by a mean 32%, 49% and 31%, or with signs −27%, −49% and −2.7% (mark 20%). That misses.", "1/ε between undoped oxides or their axes, in r²SCAN+rVV10, PBEsol and the LDA: 20 changes are off by 23%, 24% and 26% of their mean size (mark 50%); the sign is right in 20, 20 and 20 of 20 (mark 80%). That passes. Scored again afterwards, with each polar cell's own permittivity: 20 changes are off by 24%, 26% and 26% of their mean size; the sign is right in 20, 19 and 20 of 20.", "1/ε with doping or alloying, in rutile, perovskites and MgO, where Al in rutile has only a sign, in r²SCAN+rVV10, PBEsol and the LDA: 7 changes are off by 132%, 122% and 136% of their mean size (mark 50%); the sign is right in 8, 5 and 7 of 10 (mark 80%). That misses. Scored again afterwards, with each polar cell's own permittivity: 7 changes are off by 62%, 72% and 63% of their mean size; the sign is right in 8, 6 and 7 of 10.", "Whether a crystal, alloy or strained film is ferroelectric when cold, in r²SCAN+rVV10, PBEsol and the LDA: it's right in 17, 15 and 17 of 19 (mark 80%). That passes.", "Anatase's soft mode under strain, with no measurement on strained rutile, in r²SCAN+rVV10, PBEsol and the LDA: 3 changes are off by 113%, 121% and 62% of their mean size (mark 50%); the sign is right in 3, 3 and 3 of 3 (mark 100%). That misses.", "SrTiO₃'s permittivity between ±1 MV/cm at room temperature, from a fit that is probably extrapolated, and which of two directions in rutile a field lowers more, in r²SCAN+rVV10, PBEsol and the LDA: 1 value is off by 39%, 54% and 17%, or with signs 39%, 54% and 17% (mark 30%); the sign is right in 1, 1 and 1 of 1 (mark 100%). That misses.", "Undoped oxides' soft modes at room temperature, in r²SCAN+rVV10, PBEsol and the LDA: 11 values are off by a mean 17%, 27% and 15%, or with signs −14%, −27% and −9% (mark 15%). That misses.", "Lattice constants from rutile to RuO₂, IrO₂ and SnO₂, in r²SCAN+rVV10, PBEsol and the LDA: 6 changes are off by 10%, 17% and 16% of their mean size (mark 20%); the sign is right in 6, 6 and 6 of 6 (mark 100%). That passes.", "Undoped oxides' lattice constants at room temperature, in r²SCAN+rVV10, PBEsol and the LDA: 12 values are off by a mean 0.2%, 0.3% and 1.2%, or with signs −0.2%, −0.3% and −1.2% (mark 0.5%). That passes.", "Undoped oxides' optical permittivity, which for the first method is PBEsol's on its structure, in r²SCAN+rVV10, PBEsol and the LDA: 7 values are off by a mean 15%, 16% and 15%, or with signs 15%, 16% and 15% (mark 10%). That misses.", "Undoped oxides' gaps, mostly optical ones, in HSE06, the dielectric-dependent hybrid, r²SCAN+rVV10, PBEsol and the LDA: 18 values are off by a mean 8%, 6%, 29%, 42% and 40%, or with signs −2.6%, 3.0%, −29%, −42% and −40% (mark 10%); 11 changes are off by 38%, 20%, 38%, 48% and 43% of their mean size (mark 50%); the sign is right in 10, 11, 10, 9 and 10 of 11 (mark 80%). That passes.", "Undoped SrTiO₃ is slightly ferroelectric here in r²SCAN+rVV10 and PBEsol, but not in the LDA, so a change that undoes this can raise its permittivity. The real crystal isn't polar even when cold, because of its ions' quantum motion, which is left out here.", "A ferroelectric cell's permittivity is that of one frozen domain. So a dopant or strain that makes it more polar can lower it here, and yet raise it at room temperature, by bringing the Curie point nearer. No such permittivity has a check against measurements.", "A finer k-mesh moved a soft mode's force constant by up to 0.1 eV/Å² in rutile, anatase and SrTiO₃, which is about 3% of a permittivity of 100, and 30% of one of 1,000. Equivalent axes can differ by as much. Four cases were repeated whole on finer meshes, which moved their gaps by under 1%.", "In the first 63 repeats in Quantum ESPRESSO, with other potentials, PBEsol's 1/ε differed by a median 3%. Soft crystals differed more: KTaO₃'s permittivity was about 330 here and 2,500 there, and BaO's 109 and 75.", "A doped cell is one arrangement, and not an average over them. So the arrangement, and the cell's shape, can decide the sign of a change, and of a trend with the share.", "The learned potential slightly favours polar forms. Of the first 135 cells that were searched again from another seed, two ended lower, by 1 and 4 meV per formula unit. "], "doubts": ["Some of these results are doubtful; see the notes after them."], "static_permittivity_normal_to_the_film": {"r²SCAN+rVV10": 71.1, "PBEsol": 76.2, "LDA": 133}, "static_permittivity_along_a_b_c": {"r²SCAN+rVV10": [68.8, 68.8, 44.5], "PBEsol": [75.8, 75.8, 48.9], "LDA": [148, 148, 56.8]}, "mean_static_permittivity": {"r²SCAN+rVV10": 60.7, "PBEsol": 66.8, "LDA": 118}, "principal_static_permittivities": {"r²SCAN+rVV10": [31.6, 71.1, 79.4], "PBEsol": [34.1, 76.2, 90.1], "LDA": [43.7, 133, 176]}, "optical_permittivity_along_a_b_c": {"PBEsol on the r²SCAN+rVV10 structure": [5.9, 5.9, 5.62], "PBEsol": [5.91, 5.91, 5.64], "LDA": [6.19, 6.19, 5.81]}, "normal to the film": {"static_permittivity's_numerical_range": {"r²SCAN+rVV10": [69.2, 73.1], "PBEsol": [73.9, 78.7], "LDA": [127, 141]}, "permittivity_between_fields_of_±1_MV_per_cm": {"r²SCAN+rVV10": 80.1, "PBEsol": 88.8, "LDA": 256}, "polarisation_gained_in_each_field_uC_per_cm2": {"r²SCAN+rVV10": [7.0, 7.0], "PBEsol": [7.78, 7.78], "LDA": [22.58, 22.58]}, "energy_stored_in_each_field_J_per_cm3": {"r²SCAN+rVV10": [3.72, 3.72], "PBEsol": [4.23, 4.23], "LDA": [8.3, 8.3]}}, "soft_mode_along_a_b_c_per_cm": {"r²SCAN+rVV10": [139, 139, 139], "PBEsol": [127, 127, 80], "LDA": [80, 80, 80]}, "its_share_of_the_ions'_permittivity": {"r²SCAN+rVV10": [0.14, 0.14, 0.15], "PBEsol": [0.14, 0.14, 0.14], "LDA": [0.18, 0.18, 0.19]}, "the_cell's_lowest_and_highest_optical_vibration_per_cm": {"PBEsol": [80, 783]}, "gap_eV": {"r²SCAN+rVV10": 2.63, "PBEsol": 2.23, "LDA": 2.0, "HSE06": 3.75, "dielectric-dependent hybrid": 3.79}, "dielectric-dependent_hybrid's_share_of_exact_exchange": 0.172, "space_group": {"r²SCAN+rVV10": "Cc, with a polar distortion", "PBEsol": "Cc, with a polar distortion", "LDA": "Cc, with a polar distortion"}, "a_b_c_A": {"r²SCAN+rVV10": [3.97, 3.97, 4.029], "PBEsol": [3.96, 3.96, 4.02], "LDA": [3.918, 3.918, 3.979]}, "angles_deg": {"r²SCAN+rVV10": [90.0, 90.0, 91.7], "PBEsol": [90.0, 90.0, 91.8], "LDA": [90.0, 90.0, 91.8]}, "volume_per_formula_unit_A3": {"r²SCAN+rVV10": 63.48, "PBEsol": 62.99, "LDA": 61.05}, "mean_polar_shift_of_Ti_along_a_b_c_A": {"r²SCAN+rVV10": [-0.094, 0.094, -0.138], "PBEsol": [-0.093, 0.093, -0.139], "LDA": [-0.062, 0.062, -0.125]}, "polarisation_of_the_ions'_shifts_by_formal_charges_uC_per_cm2": {"r²SCAN+rVV10": 26.1, "PBEsol": 26.9, "LDA": 22.3}, "mean_angle_at_the_anions_that_join_octahedra_deg": {"r²SCAN+rVV10": 171.6, "PBEsol": 171.4, "LDA": 173.0}, "as_a_film": {"normal_along_a_b_c": [0.71, 0.71, 0.0], "mean_stress_in_the_plane_GPa": {"r²SCAN+rVV10": 5.2, "PBEsol": 4.9, "LDA": 5.7}, "energy_over_the_stress-free_cell_meV_per_formula_unit": {"r²SCAN+rVV10": 41.4, "PBEsol": 38.6, "LDA": 44.3}}, "what_explains_them_in_r²SCAN+rVV10": {"by_element": {"Sr": {"mean_bond_A": 2.78, "shortest_bond_A": 2.656, "coordination": 11.5, "largest_shift_A": 0.17, "mean_PBEsol_born_charge_along_a_b_c_e": [2.59, 2.59, 2.61]}, "Ba": {"mean_bond_A": 2.839, "shortest_bond_A": 2.745, "coordination": 11.8, "largest_shift_A": 0.11, "mean_PBEsol_born_charge_along_a_b_c_e": [2.74, 2.74, 2.81]}, "Ti": {"mean_bond_A": 1.948, "shortest_bond_A": 1.858, "coordination": 5.2, "largest_shift_A": 0.21, "mean_PBEsol_born_charge_along_a_b_c_e": [6.41, 6.41, 5.87]}, "O": {"largest_shift_A": 0.08, "mean_PBEsol_born_charge_along_a_b_c_e": [-3.02, -3.02, -2.86]}}, "framework's_bonds": {"ideal": 48, "lost": 0, "new": 0}, "valence_edge": {"over_the_mean_potential_at_the_oxygen_cores_eV": 122.18, "elements'_shares": {"O": 0.99}}, "conduction_edge": {"over_the_mean_potential_at_the_oxygen_cores_eV": 124.81, "elements'_shares": {"Ti": 0.9, "O": 0.08}}}, "changes": {"from": "perovskite SrTiO₃ with 4 Ba for Sr in 8 formula units, with its cations in a quasi-random order, as a (110) film at 0% biaxial strain", "1000 over the static permittivity normal to the film": {"r²SCAN+rVV10": 1.8, "PBEsol": 1.4, "LDA": 2.1, "methods_agree_on_the_sign": "yes"}, "1000 over the mean static permittivity": {"r²SCAN+rVV10": 7.0, "PBEsol": 5.8, "LDA": 4.1, "methods_agree_on_the_sign": "yes"}, "the permittivity between fields of ±1 MV/cm normal to the film": {"r²SCAN+rVV10": -251.9, "PBEsol": -252.2, "LDA": -37.0, "methods_agree_on_the_sign": "yes"}, "the gap, in eV": {"r²SCAN+rVV10": 0.11, "PBEsol": 0.11, "LDA": 0.05, "HSE06": 0.12, "dielectric-dependent hybrid": 0.2, "methods_agree_on_the_sign": "yes"}}, "r²SCAN+rVV10_structure": {"cell_A": [[7.939, -0.119, 0.0], [-0.119, 7.939, 0.0], [0.0, 0.0, 8.058]], "fractional_positions": {"Sr": "0.9949 0.0052 0.9915; 0.9948 0.0051 0.4915; 0.9944 0.5066 0.4904; 0.4934 0.0056 0.9904", "Ba": "0.9978 0.5026 0.9965; 0.4974 0.0022 0.4965; 0.4972 0.5028 0.9959; 0.4972 0.5028 0.4959", "Ti": "0.2391 0.2540 0.2393; 0.2385 0.2545 0.7384; 0.2409 0.7604 0.2391; 0.2396 0.7591 0.7391; 0.7437 0.2547 0.2384; 0.7453 0.2563 0.7384; 0.7455 0.7615 0.2384; 0.7460 0.7609 0.7393", "O": "0.2502 0.2402 0.0085; 0.0042 0.2428 0.2552; 0.2488 0.9958 0.2551; 0.2448 0.2443 0.5081; 0.0042 0.2397 0.7563; 0.2526 0.9956 0.7571; 0.2520 0.7547 0.0086; 0.0044 0.7474 0.2571; 0.2494 0.4939 0.2548; 0.2453 0.7480 0.5086; 0.0042 0.7512 0.7551; 0.2492 0.4940 0.7524; 0.7530 0.2398 0.0080; 0.5058 0.2425 0.2515; 0.7603 0.9958 0.2563; 0.7602 0.2470 0.5080; 0.5064 0.2430 0.7550; 0.7572 0.9958 0.7552; 0.7557 0.7552 0.0081; 0.5060 0.7508 0.2524; 0.7570 0.4936 0.2550; 0.7598 0.7498 0.5085; 0.5061 0.7506 0.7548; 0.7575 0.4942 0.7515"}}, "notes_on_the_results": {"doubts": ["The dopants have one of several orientations to the film, the same at every strain. In the stress-free cell, PBEsol's permittivity is 101 normal to this plane, and 86.8 to 154 over the planes that are equivalent without dopants or distortions.", "In the LDA a field of 1 MV/cm seems to switch the cell to another polarisation or form, which may even lie slightly lower, so the permittivity between the fields includes that jump, and may not be reversible.", "In r²SCAN+rVV10, PBEsol and the LDA the cell is polar, so its permittivity may be a frozen ferroelectric's, and far from that at room temperature."]}, "run_times": ["a search with the learned potential PET-MAD, 2 runs (40 atoms): 214 to 337 s each on 16 vCPUs (AMD EPYC, Intel Xeon).", "PBEsol relaxation in VASP, 7 runs (40 atoms): 282 to 583 s each on 32 vCPUs (AMD EPYC, Intel Xeon).", "PBEsol forces on displaced atoms in VASP, 14 runs (40 atoms): 1,289 to 3,029 s each on 32 vCPUs (AMD EPYC, Intel Xeon).", "r²SCAN+rVV10 relaxation in VASP, 2 runs (40 atoms): 1,795 to 2,339 s each on 32 vCPUs (AMD EPYC).", "PBEsol permittivity and Born charges by perturbation theory in VASP, 3 runs (40 atoms): 2,456 to 9,517 s each on 32 vCPUs (AMD EPYC, Intel Xeon).", "r²SCAN+rVV10 forces on displaced atoms in VASP, 10 runs (40 atoms): 866 to 2,103 s each on 32 vCPUs (AMD EPYC, Intel Xeon).", "r²SCAN+rVV10 relaxation under constant forces in VASP, 2 runs (40 atoms): 834 to 2,251 s each on 32 vCPUs (AMD EPYC, Intel Xeon).", "r²SCAN+rVV10 levels on a fine mesh in VASP (40 atoms): 1,040 s on 32 vCPUs (AMD EPYC).", "PBEsol relaxation under constant forces in VASP (40 atoms): 644 s on 32 vCPUs (AMD EPYC).", "PBEsol levels on a fine mesh in VASP, 3 runs (40 atoms): 536 to 799 s each on 32 vCPUs (AMD EPYC).", "LDA relaxation in VASP, 2 runs (40 atoms): 497 to 1,263 s each on 32 vCPUs (AMD EPYC).", "LDA forces on displaced atoms in VASP, 4 runs (40 atoms): 336 to 1,559 s each on 32 vCPUs (AMD EPYC, Intel Xeon).", "LDA permittivity and Born charges by perturbation theory in VASP (40 atoms): 2,680 s on 32 vCPUs (Intel Xeon).", "LDA relaxation under constant forces in VASP (40 atoms): 1,217 s on 32 vCPUs (AMD EPYC).", "LDA levels on a fine mesh in VASP (40 atoms): 632 s on 32 vCPUs (AMD EPYC).", "HSE06 single point in VASP, 2 runs (40 atoms): 1,216 to 1,265 s each on 32 vCPUs (AMD EPYC).", "dielectric-dependent hybrid single point in VASP (40 atoms): 1,223 s on 32 vCPUs (AMD EPYC)."]}